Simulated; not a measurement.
{"formula": "LaMg2Pd4Al", "space_group": "R-3m", "property": "plasma frequency and Fermi velocity", "method": {"name": "r²SCAN", "program": "The DFT code and BoltzTraP2 26.3.1", "known_error": "In our tests on 28 metals, its plasma frequencies missed the measured ones by 13% in the median and were mostly too high, most of all in the magnets Fe and FeSn, at 1.7 and 2.6 times the measured."}, "notes": ["BoltzTraP2 interpolated the bands from 1008 irreducible k-points. The sums over the Fermi surface are at 300 K, without spin–orbit coupling. The plasma frequency is Drude's, unscreened. All electrons are taken to have one mean free path λ, which isn't calculated. Correlations that make electrons heavier are left out."], "values": {"plasma_frequency_eV": 4.53, "rms_fermi_velocity_1e5_m_per_s": 5.5, "resistivity_times_mean_free_path_1e-16_ohm_m2": 14.3, "lowest_plasma_frequency_eV": 3.99, "highest_plasma_frequency_eV": 4.78, "resistivity_times_mean_free_path_along_best_axis_1e-16_ohm_m2": 13.0, "resistivity_times_mean_free_path_along_worst_axis_1e-16_ohm_m2": 18.0}, "structure": {"cell": {"a": 4.396, "c": 26.472}, "sites": [["La", "3a", 0, 0, 0], ["Mg", "6c", 0, 0, 0.2358], ["Pd", "6c", 0, 0, 0.1348], ["Pd", "6c", 0, 0, 0.4044], ["Al", "3b", 0, 0, 0.5]], "relaxed_in": "r²SCAN", "starting_structure": "a calculated one from the Alexandria database"}, "ground_state": {"method": "r²SCAN", "program": "dft", "energy_above_hull_meV_per_atom": 61, "magnetic_order": "none"}, "notes_on_the_results": {"notes": ["The plasma frequency is 4.78 eV in the ab plane and 3.99 along c, with a root mean square of 4.53. On their own k-mesh, these sums have 0.48 states per eV and atom at the Fermi level.", "The resistivity times λ is 13.0 × 10⁻¹⁶ Ω m² in the ab plane and 18.0 along c, with a harmonic mean of 14.3."]}, "run_times": {"this_property": ["r²SCAN single point with band energies (8 atoms, 392 k-points, bands at 66 k-points): 24 s on 4 vCPUs (Intel Xeon).", "r²SCAN single point with band energies, 6 runs (8 atoms, 392 k-points): from 8 s (bands at 144 k-points) to 27 s (bands at 1,008 k-points) on 16 vCPUs (Intel Xeon), summing to 91 s.", "BoltzTraP2, band interpolation and Boltzmann transport, 4 runs (8 atoms, 4 bands): from 5 s (66 irreducible k-points) to 7 s (1,008 irreducible k-points) on 4 vCPUs (AMD EPYC), summing to 23 s.", "Together these used 27 vCPU-minutes."]}}